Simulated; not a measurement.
{"formula": "Y5Fe2Ag", "space_group": "I4/mcm", "property": "relaxed structure and formation energy", "method": {"name": "r²SCAN", "program": "dft", "known_error": "On magnetic metals in our tests, it missed measured formation enthalpies by 0.08 eV per atom and volumes by 2% on average. Its competing phases and elements may have used any of our builds. Put on one zero, their energies agreed within 0.13 meV per atom in nine of ten, but about one magnetic run in fifty ended in another state."}, "notes": ["A learned potential took the relaxation's first steps, and DFT finished it. No distortion of lower symmetry was looked for, except any that an order of spins or orbitals brings, so the crystal may be unstable against one.", "The hull is built from a list of measured and predicted phases of these elements, in the same method. Most of those were relaxed by a learned potential and then loosely by DFT, which in a few left the potential's cell as it was.", "In our tests the cohesive energies of 22 transition metals missed by 0.4 eV per atom on average, and a compound carries its elements' errors in proportion.", "The states at the Fermi level are averaged over about 0.1 eV.", "A label such as Y1 counts that element's sites, in the structure's order.", "The formation energy is relative to hcp Y (ferromagnetic in r²SCAN, unlike the real metal; the moments lower that metal by about 40 meV per Y atom), ferromagnetic bcc Fe and fcc Ag.", "Our list of phases has no other structure of this formula, so none was compared.", "r²SCAN puts the magnetic metals Cr, Fe and Co too low in energy beside many of their compounds, so one that has been made can seem unstable, most of all where that element is among its competing phases. In our tests, the formation energies of CoSb, Co₂P, Zr₂Co, HfCo₂, FeGe, FeSi and Cr₃Si lay about 0.1 to 0.2 eV per atom above measured ones, but those of Pt's alloys with Cr or Fe (CrPt₃, FePt, FePt₃ and Fe₃Pt) lay about as far below.", "r²SCAN can give a metal moments that are too large, or that the real one lacks, and can choose the wrong order."], "caution": "Some of these results are doubtful; see the notes after them.", "values": {"formation_energy_eV_per_atom": -0.012, "energy_above_hull_meV_per_atom": 77, "cohesive_energy_eV_per_atom": 4.11, "band_gap_eV": 0.0, "states_at_fermi_level_per_eV_per_atom": 0.73, "unenhanced_sommerfeld_coefficient_mJ_per_K2_per_mol_of_atoms": 1.73, "density_g_per_cm3": 5.45, "volume_Å3_per_atom": 25.31, "magnetic_order": "antiferromagnetic", "kind_of_order_is_decided_in_this_method": false, "net_moment_μB_per_formula_unit": 0.0, "dimensions_of_bonding": 3, "is_polar": false, "nearest_neighbours_Å": {"Fe–Fe": 2.29, "Y–Fe": 2.99, "Y–Ag": 3.18}, "neighbours": {"Y1": "4 Fe at 3.00 Å, 8 Y at 3.43 Å and 2 Ag at 3.69 Å", "Y2": "3 Fe (2 at 2.99 and 1 at 3.08 Å), 2 Ag at 3.18 Å and 4 Y (2 at 3.43, 1 at 3.61 and 1 at 3.64 Å)", "Fe": "1 Fe at 2.29 Å and 8 Y (4 at 2.99, 2 at 3.00 and 2 at 3.08 Å)", "Ag": "10 Y (8 at 3.18 and 2 at 3.69 Å)"}, "lowest_mixture_of_other_formulas": [{"formula": "Y2Ag", "space_group": "Pnma", "share_of_atoms": 0.375, "formation_energy_eV_per_atom": -0.221, "structure_is_by_analogy": true}, {"formula": "Y6Fe23", "space_group": "Fm-3m", "share_of_atoms": 0.315, "formation_energy_eV_per_atom": -0.017, "structure_is_from": "the Materials Project"}, {"formula": "Y", "share_of_atoms": 0.31}], "energy_above_that_mixture_meV_per_atom": 77}, "structure": {"cell": {"a": 7.406, "c": 14.769}, "sites": [["Y", "4c", 0, 0, 0], ["Y", "16l", 0.1737, 0.6737, 0.1404], ["Fe", "8h", 0.3907, 0.8907, 0], ["Ag", "4a", 0, 0, 0.25]], "relaxed_in": "r²SCAN", "before_relaxation": {"source": "a calculated one from the Alexandria database", "space_group": "I4/mcm", "cell": {"a": 7.403, "c": 14.359}, "sites": [["Y", "4c", 0, 0, 0], ["Y", "16l", 0.1731, 0.6731, 0.1375], ["Fe", "8h", 0.393, 0.893, 0], ["Ag", "4a", 0, 0, 0.25]]}}, "notes_on_the_results": {"notes": ["The magnetic order is undecided, since the lowest states are too close to rank with confidence.", "In its magnetic order, a distortion strains the crystal by up to 2.1% and shifts atoms by up to 0.02 Å, which is averaged out in the structure that is given."]}, "run_times": {"relaxation_and_ground_state": ["The learned potential PET-OMat, first guess at the structure, which DFT may not use (16 atoms): 8 s on 4 vCPUs (AMD EPYC).", "r²SCAN single point, 2 runs (16 atoms): 15 s (147 k-points, light settings) and 25 s (32 k-points, spin-polarised) on 4 vCPUs (AMD EPYC).", "r²SCAN single point, 15 runs (spin-polarised): from 11 s (16 atoms, 147 k-points, light settings) to 99 s (32 atoms, 128 k-points) on 16 vCPUs, summing to 11 min.", "r²SCAN relaxation, 3 runs (spin-polarised): from 50 s (16 atoms, 5×5×5 k-mesh, 7 steps) to 2.1 min (32 atoms, 48 k-points, 8 steps) on 16 vCPUs (AMD EPYC), summing to 4.3 min.", "r²SCAN single point with band energies (32 atoms, 128 k-points, bands at 77 k-points, spin-polarised): 3.4 min on 16 vCPUs (AMD EPYC).", "Together these used 5.0 vCPU-hours."]}}